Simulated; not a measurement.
{"formula": "Sr3P4", "space_group": "Fdd2", "property": "piezoelectric response", "method": {"name": "r²SCAN+rVV10, from the Berry phases and stresses of strained cells, the Born charges and the vibrations at Γ, at 0 K, with the response to a field in r²SCAN", "program": "dft", "known_error": "In our tests of r²SCAN on three crystals like wurtzite, d₃₃ was 2 to 20% from the measured one, and a soft crystal's coefficients, or those whose electrons' and atoms' parts largely cancel, can be much further off."}, "notes": ["The coefficients are the independent ones of one domain, in Voigt's notation, with x along a and y in the plane of a and b. e is for a held strain, and d for a free crystal."], "caution": "Some of these results are doubtful; see the notes after them.", "values": {"largest_longitudinal_e_C_per_m2": 0.21, "largest_longitudinal_d_pC_per_N": 2.2, "largest_shear_d_pC_per_N": 2.3, "size_of_hydrostatic_d_pC_per_N": 2.4, "largest_longitudinal_g_mV_m_per_N": 20.3, "largest_thickness_coupling_k2_percent": 0.4, "largest_shear_thickness_coupling_k2_percent": 0.1, "largest_clamped_film_e31f_C_per_m2": 0.13, "largest_harvesting_figure_GPa": 0.1, "e_C_per_m2": {"e15": 0.04, "e24": -0.06, "e31": 0.08, "e32": 0.06, "e33": 0.21}, "d_pC_per_N": {"d15": 1.4, "d24": -1.8, "d31": 0.4, "d32": -0.2, "d33": 2.2}, "elastic_constants_GPa": {"C11": 86.4, "C12": 29.3, "C13": 24.0, "C22": 82.5, "C23": 31.3, "C33": 94.4, "C44": 31.9, "C55": 28.0, "C66": 33.2}}, "structure": {"cell": {"a": 14.26, "b": 17.33, "c": 5.832}, "sites": [["Sr", "8a", 0, 0, 0], ["Sr", "16b", 0.0021, 0.1684, 0.5048], ["P", "16b", 0.0808, 0.4988, 1.0019], ["P", "16b", 0.0915, 0.1726, 0.9947]], "relaxed_in": "r²SCAN+rVV10", "starting_structure": "a measured one from the Crystallography Open Database"}, "ground_state": {"method": "r²SCAN+rVV10", "program": "dft", "energy_above_hull_meV_per_atom": 0, "magnetic_order": "none"}, "notes_on_the_results": {"notes": ["The longitudinal e is largest in size along c, at +0.21 C/m². Of that, −0.05 comes from the electrons with the atoms held, and +0.26 from the atoms' shifts.", "A plate's most nearly longitudinal thickness vibration has a coupling k² of up to 0.4%, with the plate's normal along c. Along it, the static permittivity with the cell held is 12.3, and the stiffness against stretching is 94 GPa. A shear thickness vibration's k² is up to 0.1%, with the normal along (x, y, z) = (0.00, 0.50, 0.86).", "In a film that its substrate holds in the plane, the transverse coefficient e₃₁,f, which is the charge on its faces for a stretch in the plane, is up to 0.13 C/m² in size, with the film's normal along (x, y, z) = (0.00, 0.82, 0.57). The harvesting figure e₃₁,f²/ε is up to 0.1 GPa, with the normal along (x, y, z) = (0.00, 0.82, 0.57), where the film's relative permittivity is 13.7.", "In size, the largest longitudinal d is 2.2 pC/N, along c. The largest voltage coefficient g of a plate with electrodes on its faces, which is d over the free crystal's permittivity, both along its normal, is 20.3 mV m/N, along c. The largest shear coefficient of any cut is 2.3 pC/N in size, with the field along (x, y, z) = (0.00, 0.51, 0.86), and the shear in a plane that contains the field. The hydrostatic coefficient, which is the polarisation that an equal pressure on all sides gives, is 2.4 pC/N in size. For a field along the polar axis, in whichever sense gives the larger result, the least of the three principal strain coefficients is −0.2 pC/N. That is no further from zero than its error of 0.8 pC/N, so its sign isn't settled.", "The remaining notes are on the crystal's structure and ground state.", "At its size, the gap in r²SCAN+rVV10 is typically 20 to 40% too narrow, by our tests, and can be under half the real one."]}, "run_times": {"this_property": ["r²SCAN+rVV10 finite-difference Γ-point phonons with their ground state (14 atoms, 81 k-points): 11 min on 16 vCPUs (AMD EPYC).", "r²SCAN DFPT permittivity and Born charges with their ground state (14 atoms, 81 k-points, 160-point k-mesh for the field's response in a reduced basis): 4.2 min on 16 vCPUs (AMD EPYC).", "r²SCAN+rVV10 single point with Berry-phase polarisation, 7 runs (14 atoms, 6×6×6 k-mesh): 40 to 66 s each on 16 vCPUs (AMD EPYC), summing to 6.2 min.", "Together these used 5.7 vCPU-hours."]}}